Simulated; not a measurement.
{"formula": "HfSSe", "space_group": "P-3m1", "property": "random alloy", "of": {"alloy": "Hf(S1-xSex)2", "x": 0.5}, "method": {"name": "r²SCAN+rVV10 on a special quasirandom cell of 81 atoms, at 0 K and without the entropy of mixing; the gap is HSE06's without spin–orbit coupling, self-consistent on one k-point, plus what a dense mesh adds in the end members, and with degenerate band edges averaged", "program": "The DFT code, and icet 4.0 for the arrangement", "known_error": "In our tests on 150 semiconductors to which it gave 1 to 4 eV, HSE06 missed the measured gap by 0.3 eV on average, and was up to about 1 eV too narrow in ionic ones; in 15 alloys, mostly of tetrahedral semiconductors, its bowing was 0.2 eV off on average."}, "notes": ["A point with no name holds a band edge of an end member, and in the alloy may lie on a valley's slope.", "The distances are means over each shared site's 3 nearest atoms.", "The formation energy is relative to hcp Hf, orthorhombic S₈ and trigonal Se.", "Coordinates of k are in the reciprocal axes of the conventional cell."], "values": {"band_gap_eV": 1.48, "band_gap_with_spin_orbit_eV": 1.43, "gap_type": "indirect", "valence_top_at": "near k = (0.07, 0.02, 0)", "conduction_bottom_at": "L", "least_direct_gap_at_the_points_calculated_eV": 2.48, "gaps_to_the_conduction_edge_at_other_points_eV": {"M": 1.62, "near k = (0, 0.29, 0.26)": 1.84}, "bowing_at_this_x_eV": 0.19, "end_members_gaps_in_this_structure_eV": {"HfS2": 1.85, "HfSe2": 1.16}, "mixing_energy_meV_per_atom": 2.9, "interaction_parameter_eV_per_shared_site": 0.018, "formation_energy_eV_per_atom": -1.673, "density_g_per_cm3": 6.7, "volume_Å3_per_atom": 23.92, "volume_above_vegards_law_percent": 0.6, "mean_nearest_neighbour_distances_Å": {"Hf–S": 2.54, "Hf–Se": 2.67}}, "structure": {"cell": {"a": 3.689, "c": 6.088}, "sites": [["Hf", "1a", 0, 0, 0], [{"S": 0.5, "Se": 0.5}, "2d", "1/3", "2/3", 0.2461]], "relaxed_in": "r²SCAN+rVV10", "starting_structure": "one between the relaxed HfS2 and HfSe2, both begun in the structure of HfS2, which is a calculated one from the Materials Project"}, "ground_state": {"method": "r²SCAN+rVV10", "program": "dft", "energy_above_hull_meV_per_atom": 3}, "notes_on_the_results": {"notes": ["The gap with spin–orbit coupling is HSE06's, less the 0.05 eV that the coupling takes from r²SCAN+rVV10's gap in this cell.", "The structure is the supercell's average, in HfS2's symmetry, and the atoms lie up to 0.12 Å from its sites. A learned potential took the relaxation's first steps, and DFT finished it.", "Another structure of this formula, one from the Materials Project in space group P3m1, lies 1 meV per atom below the crystal, which counts as a tie, and has nearly the same volume."]}, "run_times": {"this_property": ["r²SCAN+rVV10 single point, 6 runs (3 atoms): from 2 s (144 k-points) to 12 s (216 k-points) on 4 vCPUs, summing to 40 s.", "r²SCAN+rVV10 relaxation, 4 runs (3 atoms): from 19 s (288 k-points, 7 steps) to 28 s (196 k-points, 9 steps) on 4 vCPUs (AMD EPYC), summing to 86 s.", "r²SCAN+rVV10 relaxation (81 atoms, 2×2×2 k-mesh, 7 steps): 31 min on 16 vCPUs (Intel Xeon).", "r²SCAN+rVV10 single point with band energies, 8 runs (3 atoms): from 2 s (196 k-points, bands at 12 k-points) to 5 s (27 k-points, bands at 7 k-points) on 4 vCPUs, summing to 29 s.", "r²SCAN+rVV10 single point with band energies (81 atoms, 1 k-point, bands at 20 k-points): 11 min on 16 vCPUs (AMD EPYC).", "r²SCAN+rVV10+SOC single point with band energies, 3 runs (3 atoms): from 8 s (144 k-points, bands at 11 k-points) to 18 s (27 k-points, bands at 7 k-points) on 4 vCPUs, summing to 43 s.", "r²SCAN+rVV10+SOC single point with band energies (81 atoms, 1 k-point, bands at 2 k-points): 60 min on 16 vCPUs (AMD EPYC).", "The learned potential PET-MAD, first guess at the structure, which DFT may not use (3 atoms): 14 s on 4 vCPUs (AMD EPYC).", "The learned potential PET-MAD, relaxations of the shaken end members, with the choice of their supercell (81 atoms): 36 s on 4 vCPUs (AMD EPYC).", "HSE06 single point with band energies, 4 runs (3 atoms, bands at 7 k-points): from 27 s to 47 s (both of those: 27 k-points) on 16 vCPUs, summing to 2.2 min.", "icet and the learned potential PET-MAD, search for a special quasirandom structure, and its relaxation to start DFT from (81 atoms): 66 s on 4 vCPUs (AMD EPYC).", "HSE06 single point with unfolded bands (81 atoms, 1 k-point, bands at 7 k-points): 28 min on 32 vCPUs (AMD EPYC).", "Together these used 43 vCPU-hours.", "Of these, the runs added for a random alloy's supercell used 43 vCPU-hours.", "Its runs, timed or not, include those on its pure end members."]}}